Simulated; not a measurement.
{"material": "amorphous Y₀.₈Ta₀.₂O₁.₇ on SiGe₃", "family": "amorphous insulators on silicon, germanium and other cubic channels", "design": {"channel": "SiGe3", "host": "Y", "guest": "Ta", "share": 0.2, "nitrogen": 0}, "what": "one periodic stack of amorphous Y₀.₈Ta₀.₂O₁.₇ and SiGe₃(001), with two interfaces", "formula": "Ta9Y35Ge64O91Si24", "method": "A stack is periodic, with two abrupt interfaces on SiGe₃(001), and has no native oxide, interlayer, hydrogen or fixed charge. The insulator has just enough extra anions to take the electrons of the faces' cut bonds. The channel is an unstrained, ordered cell of eight atoms, and not a random alloy. The insulator was melted and quenched between the faces by the learned potential PET-MAD, with every mass set to 25 u, under restraints that keep the channel whole, its back bonds free of anions, the anions apart and the film unpolarised. Then r²SCAN relaxed it for up to about eight steps at one k-point, with the channel's inner planes held, and lined up the two sides by the potentials at their atoms. The insulator's edges are medians over 6 cells of the glass alone, which PET-MAD quenched and r²SCAN relaxed. They are from PBE0 with 1/ε∞ of exact exchange, in one snapshot of PET-MAD's zero-point and 300 K vibrations. The channel's edges are HSE06's at r²SCAN's lattice, with the valence edge raised as spin–orbit coupling raises r²SCAN's. The code is our DFT code, but for the channel's lattice and spin–orbit shift and the glass's ε∞, which are VASP's.", "check_against_measurements": {"summary": "This method failed its check, against internal photoemission from one group on 12 channels and photoemission from seven groups on silicon. Between channels, a change in the insulator's conduction edge over the channel's valence edge was 0.68 eV off (root mean square), where 0.5 was allowed and predicting no change gives 0.70. A change of insulator was 0.69 eV off for electrons, against 0.64, and 0.87 for holes, against 0.92. Without silica, both were about twice as far off as predicting no change. Against internal photoemission, the conduction edges of insulators other than silica lay 0.5 eV too low on silicon, on average, and 0.5 eV too high on germanium. Barriers for holes were 0.7 eV too high on average, and Al₂O₃'s and HfO₂'s on silicon 0.9 to 2.3 eV too high. Nine of the alloy channels weren't compared, SiGe among them. The channel's gap, which the barrier for electrons subtracts, is unchecked, as are the density, the permittivity and the bonds.", "properties": {}}, "caveats": ["The potential feels no long-range field, and it sets where the ions near the interface end up, and so the interface's dipole. Melting eight pairs again in r²SCAN moved their mean barriers by up to 0.7 eV, and the standard errors leave that out.", "A stack has a gap if r²SCAN gives it over 0.3 eV at its one k-point. The others are averaged in, and the mean is unsound if they are the majority.", "By our own rule, a cell is partly crystallised if its cations' strongest Bragg peak is over half a perfect crystal's. Glassy ones have 0.15 to 0.4 of it, and some lie between.", "The hybrid's gaps of these glasses can miss those of real films by about 2 eV either way. Silica's is 9.9 eV against a measured 8.9 (Afanas'ev and Stesmans, 2000)."], "this_stack": {"electron_barrier_ev": 2.346, "hole_barrier_ev": 2.674, "r2scan_gap_at_one_k_point_ev": 0.139}, "mean_of_all_stacks": {"electron_barrier_ev": 2.164, "hole_barrier_ev": 2.856, "percent_with_a_gap": 90.0}, "partly_crystallised": false, "strongest_bragg_peak_of_the_cations": 0.178, "mean_atom_of_the_channel_faces": {"bonds_to_insulator_anions": 2.0, "bonds_to_insulator_cations": 0.0, "bonds_along_the_face": 0.0, "share_with_under_four_bonds": 0.062}, "largest_force_left_ev_angstrom": 0.389, "quench_ps": 13.8, "structure_from_learned_potential": {"lattice_angstrom": [[11.229, 0.0, 0.0], [0.0, 11.229, 0.0], [0.0, 0.0, 32.292]], "sites_fractional": [["Ge", 0.0393, 0.0174, 0.4245], ["Ge", 0.2104, 0.2549, 0.4357], ["Ge", 0.9712, 0.4837, 0.4419], ["Ge", 0.2794, 0.7683, 0.4292], ["Ge", 0.4716, 0.9956, 0.4363], ["Ge", 0.7713, 0.2663, 0.4326], ["Ge", 0.5251, 0.5, 0.4326], ["Ge", 0.7022, 0.7449, 0.4357], ["Ge", 0.3639, 0.1403, 0.3935], ["Ge", 0.3799, 0.6141, 0.3903], ["Ge", 0.8808, 0.1258, 0.3888], ["Ge", 0.8652, 0.6305, 0.3971], ["Si", 0.1072, 0.3858, 0.3902], ["Si", 0.1473, 0.8795, 0.3845], ["Si", 0.6422, 0.3804, 0.3874], ["Si", 0.6135, 0.8877, 0.3897], ["Si", 0.2597, 0.0099, 0.3457], ["Si", 0.2452, 0.4978, 0.349], ["Si", 0.7492, 0.0006, 0.3486], ["Si", 0.7569, 0.5079, 0.3474], ["Ge", 0.0003, 0.2542, 0.346], ["Ge", 0.0014, 0.7516, 0.3507], ["Ge", 0.5039, 0.2542, 0.3497], ["Ge", 0.4996, 0.7503, 0.3476], ["Ge", 0.1264, 0.1236, 0.3043], ["Ge", 0.3736, 0.3764, 0.3043], ["Ge", 0.1264, 0.6236, 0.3043], ["Ge", 0.3736, 0.8764, 0.3043], ["Ge", 0.6264, 0.1236, 0.3043], ["Ge", 0.8736, 0.3764, 0.3043], ["Ge", 0.6264, 0.6236, 0.3043], ["Ge", 0.8736, 0.8764, 0.3043], ["Ge", 0.0014, 0.9986, 0.2598], ["Ge", 0.2486, 0.2514, 0.2598], ["Ge", 0.0014, 0.4986, 0.2598], ["Ge", 0.2486, 0.7514, 0.2598], ["Ge", 0.5014, 0.9986, 0.2598], ["Ge", 0.7486, 0.2514, 0.2598], ["Ge", 0.5014, 0.4986, 0.2598], ["Ge", 0.7486, 0.7514, 0.2598], ["Ge", 0.3736, 0.1236, 0.2164], ["Ge", 0.3736, 0.6236, 0.2164], ["Ge", 0.8736, 0.1236, 0.2164], ["Ge", 0.8736, 0.6236, 0.2164], ["Si", 0.1264, 0.3764, 0.2164], ["Si", 0.1264, 0.8764, 0.2164], ["Si", 0.6264, 0.3764, 0.2164], ["Si", 0.6264, 0.8764, 0.2164], ["Si", 0.2486, 0.9986, 0.1739], ["Si", 0.2486, 0.4986, 0.1739], ["Si", 0.7486, 0.9986, 0.1739], ["Si", 0.7486, 0.4986, 0.1739], ["Ge", 0.0014, 0.2514, 0.1739], ["Ge", 0.0014, 0.7514, 0.1739], ["Ge", 0.5014, 0.2514, 0.1739], ["Ge", 0.5014, 0.7514, 0.1739], ["Ge", 0.1264, 0.1236, 0.1304], ["Ge", 0.3736, 0.3764, 0.1304], ["Ge", 0.1264, 0.6236, 0.1304], ["Ge", 0.3736, 0.8764, 0.1304], ["Ge", 0.6264, 0.1236, 0.1304], ["Ge", 0.8736, 0.3764, 0.1304], ["Ge", 0.6264, 0.6236, 0.1304], ["Ge", 0.8736, 0.8764, 0.1304], ["Ge", 0.0064, 0.9923, 0.0844], ["Ge", 0.2517, 0.2481, 0.0855], ["Ge", 0.0064, 0.4942, 0.0876], ["Ge", 0.2481, 0.7489, 0.0849], ["Ge", 0.5089, 0.9936, 0.0843], ["Ge", 0.7483, 0.2525, 0.0866], ["Ge", 0.4978, 0.4984, 0.0829], ["Ge", 0.7446, 0.7554, 0.0842], ["Ge", 0.3852, 0.1236, 0.0421], ["Ge", 0.36, 0.6175, 0.0388], ["Ge", 0.8802, 0.1268, 0.0456], ["Ge", 0.869, 0.6151, 0.048], ["Si", 0.15, 0.395, 0.0443], ["Si", 0.1276, 0.867, 0.0385], ["Si", 0.6206, 0.3667, 0.041], ["Si", 0.636, 0.8828, 0.0353], ["Si", 0.2767, 0.9807, 0.0007], ["Si", 0.2313, 0.5619, 0.9785], ["Si", 0.7511, 0.0396, 0.996], ["Si", 0.7699, 0.4743, 0.0048], ["Ge", 0.0061, 0.2744, 0.0087], ["Ge", 0.996, 0.7172, 0.0001], ["Ge", 0.5192, 0.2335, 0.9909], ["Ge", 0.4828, 0.7594, 0.9969], ["O", 0.6391, 0.122, 0.9802], ["Y", 0.0472, 0.5715, 0.6084], ["O", 0.9043, 0.969, 0.8718], ["O", 0.2, 0.4332, 0.5727], ["O", 0.5622, 0.4426, 0.7213], ["O", 0.4845, 0.062, 0.4859], ["Ta", 0.3589, 0.7548, 0.6785], ["Y", 0.7294, 0.5532, 0.6105], ["O", 0.3573, 0.2223, 0.541], ["O", 0.7468, 0.5164, 0.9576], ["O", 0.7314, 0.9206, 0.6489], ["O", 0.0597, 0.1968, 0.8474], ["O", 0.8853, 0.4687, 0.5868], ["O", 0.1262, 0.1254, 0.4534], ["Y", 0.1403, 0.6269, 0.7135], ["O", 0.8855, 0.8721, 0.7966], ["Y", 0.2489, 0.0611, 0.6516], ["Y", 0.7694, 0.694, 0.9163], ["O", 0.5285, 0.6809, 0.9534], ["O", 0.6744, 0.8554, 0.9003], ["O", 0.0542, 0.256, 0.9541], ["Ta", 0.3341, 0.1976, 0.7438], ["Y", 0.5347, 0.249, 0.5094], ["O", 0.8372, 0.3012, 0.7073], ["O", 0.3772, 0.7672, 0.8811], ["O", 0.2821, 0.4432, 0.9554], ["O", 0.1338, 0.9694, 0.8802], ["O", 0.0108, 0.4373, 0.8362], ["O", 0.5844, 0.4035, 0.6278], ["O", 0.7278, 0.7539, 0.7424], ["O", 0.4985, 0.4058, 0.474], ["O", 0.2907, 0.2287, 0.886], ["O", 0.1045, 0.9177, 0.8037], ["O", 0.9734, 0.5436, 0.9115], ["Y", 0.8594, 0.6747, 0.7875], ["O", 0.991, 0.7411, 0.7219], ["Ta", 0.0056, 0.8547, 0.8469], ["O", 0.1946, 0.6602, 0.6486], ["O", 0.0789, 0.0522, 0.6798], ["O", 0.2223, 0.0744, 0.5842], ["Y", 0.8736, 0.2949, 0.5544], ["O", 0.9412, 0.9775, 0.6113], ["Y", 0.0354, 0.0345, 0.5578], ["O", 0.8702, 0.3665, 0.4613], ["Y", 0.8061, 0.8435, 0.5903], ["O", 0.6347, 0.1923, 0.6743], ["O", 0.387, 0.611, 0.5355], ["O", 0.7733, 0.5621, 0.6799], ["Y", 0.5624, 0.0052, 0.6669], ["O", 0.4886, 0.7696, 0.7894], ["O", 0.2324, 0.3533, 0.4761], ["O", 0.3598, 0.607, 0.7146], ["O", 0.495, 0.8248, 0.7033], ["O", 0.5743, 0.1361, 0.8852], ["Y", 0.5417, 0.7217, 0.5224], ["O", 0.4797, 0.4211, 0.8583], ["O", 0.9594, 0.9159, 0.4559], ["Y", 0.8749, 0.2826, 0.8301], ["Y", 0.3116, 0.7206, 0.5859], ["Ta", 0.8872, 0.458, 0.7026], ["O", 0.133, 0.6694, 0.5566], ["O", 0.8883, 0.1226, 0.5244], ["Ta", 0.642, 0.2445, 0.6165], ["O", 0.2139, 0.5336, 0.8686], ["O", 0.229, 0.8102, 0.7144], ["Y", 0.2727, 0.2472, 0.9494], ["Y", 0.5412, 0.8203, 0.8526], ["O", 0.3986, 0.0185, 0.8237], ["Y", 0.0775, 0.9277, 0.7353], ["Y", 0.8297, 0.7802, 0.6881], ["Y", 0.0521, 0.7733, 0.5047], ["O", 0.3372, 0.8802, 0.6376], ["O", 0.6909, 0.8277, 0.4827], ["Ta", 0.2306, 0.2654, 0.5782], ["O", 0.3829, 0.8696, 0.4547], ["Y", 0.2117, 0.0667, 0.8257], ["O", 0.7739, 0.4401, 0.8707], ["Y", 0.335, 0.0029, 0.5322], ["Y", 0.4286, 0.4533, 0.6744], ["Y", 0.011, 0.0986, 0.9086], ["Y", 0.651, 0.2747, 0.7393], ["Y", 0.4097, 0.5882, 0.9036], ["O", 0.2856, 0.2584, 0.6317], ["O", 0.4283, 0.8501, 0.5523], ["O", 0.3697, 0.8817, 0.9793], ["O", 0.2706, 0.6686, 0.948], ["Y", 0.226, 0.5234, 0.5114], ["O", 0.9073, 0.7608, 0.9592], ["O", 0.5495, 0.1107, 0.6043], ["O", 0.0232, 0.551, 0.4869], ["O", 0.6671, 0.2942, 0.5561], ["Y", 0.8067, 0.9939, 0.4883], ["O", 0.6716, 0.6971, 0.5707], ["Ta", 0.6352, 0.4756, 0.8415], ["O", 0.9028, 0.8756, 0.5336], ["O", 0.4918, 0.1847, 0.7665], ["O", 0.2126, 0.0808, 0.7544], ["O", 0.6794, 0.5688, 0.7953], ["O", 0.8821, 0.7108, 0.8582], ["O", 0.2051, 0.6938, 0.4684], ["O", 0.0627, 0.2355, 0.5691], ["O", 0.8746, 0.3688, 0.9954], ["O", 0.816, 0.1379, 0.7845], ["O", 0.6482, 0.9527, 0.8103], ["O", 0.0952, 0.7522, 0.8864], ["Y", 0.8791, 0.3887, 0.9258], ["O", 0.0309, 0.4874, 0.6747], ["O", 0.3937, 0.0781, 0.7013], ["Y", 0.4763, 0.2131, 0.8402], ["O", 0.2911, 0.2576, 0.7996], ["Y", 0.4829, 0.9516, 0.7662], ["O", 0.9233, 0.5069, 0.7547], ["O", 0.6462, 0.0153, 0.7315], ["O", 0.0917, 0.585, 0.9898], ["O", 0.8839, 0.698, 0.623], ["O", 0.6934, 0.1764, 0.4681], ["Y", 0.2452, 0.8438, 0.9177], ["Ta", 0.7727, 0.9827, 0.771], ["Ta", 0.0548, 0.5915, 0.8631], ["O", 0.879, 0.9643, 0.7195], ["O", 0.4305, 0.6456, 0.6379], ["O", 0.2179, 0.0456, 0.9599], ["O", 0.8385, 0.0263, 0.9566], ["O", 0.3106, 0.3302, 0.712], ["O", 0.6626, 0.3254, 0.8095], ["O", 0.5989, 0.6306, 0.4554], ["Y", 0.1881, 0.349, 0.8454], ["O", 0.163, 0.9209, 0.5212], ["O", 0.8105, 0.2174, 0.6154], ["Y", 0.8891, 0.0816, 0.6628], ["Y", 0.7254, 0.0391, 0.8983], ["Y", 0.5621, 0.6476, 0.7462], ["O", 0.0505, 0.681, 0.8107], ["O", 0.5957, 0.6251, 0.8723], ["O", 0.8544, 0.2135, 0.8922]]}, "structure_after_r2scan": {"lattice_angstrom": [[11.229, 0.0, 0.0], [0.0, 11.229, 0.0], [0.0, 0.0, 32.292]], "sites_fractional": [["Ge", 0.0408, 0.0114, 0.4247], ["Ge", 0.2109, 0.2466, 0.4365], ["Ge", 0.9741, 0.4779, 0.4419], ["Ge", 0.2811, 0.7637, 0.43], ["Ge", 0.4742, 0.9889, 0.4358], ["Ge", 0.776, 0.2615, 0.4326], ["Ge", 0.5256, 0.4945, 0.4324], ["Ge", 0.7031, 0.738, 0.4359], ["Ge", 0.3659, 0.1355, 0.3944], ["Ge", 0.3808, 0.611, 0.3905], ["Ge", 0.8837, 0.1219, 0.3887], ["Ge", 0.8667, 0.6259, 0.398], ["Si", 0.1108, 0.3804, 0.3911], ["Si", 0.1487, 0.8755, 0.3848], ["Si", 0.644, 0.3761, 0.3879], ["Si", 0.6162, 0.8818, 0.3901], ["Si", 0.2591, 0.0081, 0.3457], ["Si", 0.2451, 0.4965, 0.3487], ["Si", 0.7492, 0.9989, 0.3484], ["Si", 0.7562, 0.506, 0.3474], ["Ge", 0.0011, 0.2537, 0.346], ["Ge", 0.001, 0.7501, 0.3505], ["Ge", 0.5036, 0.2525, 0.3495], ["Ge", 0.499, 0.7483, 0.3473], ["Ge", 0.1264, 0.1236, 0.3043], ["Ge", 0.3736, 0.3764, 0.3043], ["Ge", 0.1264, 0.6236, 0.3043], ["Ge", 0.3736, 0.8764, 0.3043], ["Ge", 0.6264, 0.1236, 0.3043], ["Ge", 0.8736, 0.3764, 0.3043], ["Ge", 0.6264, 0.6236, 0.3043], ["Ge", 0.8736, 0.8764, 0.3043], ["Ge", 0.0014, 0.9986, 0.2598], ["Ge", 0.2486, 0.2514, 0.2598], ["Ge", 0.0014, 0.4986, 0.2598], ["Ge", 0.2486, 0.7514, 0.2598], ["Ge", 0.5014, 0.9986, 0.2598], ["Ge", 0.7486, 0.2514, 0.2598], ["Ge", 0.5014, 0.4986, 0.2598], ["Ge", 0.7486, 0.7514, 0.2598], ["Ge", 0.3736, 0.1236, 0.2164], ["Ge", 0.3736, 0.6236, 0.2164], ["Ge", 0.8736, 0.1236, 0.2164], ["Ge", 0.8736, 0.6236, 0.2164], ["Si", 0.1264, 0.3764, 0.2164], ["Si", 0.1264, 0.8764, 0.2164], ["Si", 0.6264, 0.3764, 0.2164], ["Si", 0.6264, 0.8764, 0.2164], ["Si", 0.2486, 0.9986, 0.1739], ["Si", 0.2486, 0.4986, 0.1739], ["Si", 0.7486, 0.9986, 0.1739], ["Si", 0.7486, 0.4986, 0.1739], ["Ge", 0.0014, 0.2514, 0.1739], ["Ge", 0.0014, 0.7514, 0.1739], ["Ge", 0.5014, 0.2514, 0.1739], ["Ge", 0.5014, 0.7514, 0.1739], ["Ge", 0.1264, 0.1236, 0.1304], ["Ge", 0.3736, 0.3764, 0.1304], ["Ge", 0.1264, 0.6236, 0.1304], ["Ge", 0.3736, 0.8764, 0.1304], ["Ge", 0.6264, 0.1236, 0.1304], ["Ge", 0.8736, 0.3764, 0.1304], ["Ge", 0.6264, 0.6236, 0.1304], ["Ge", 0.8736, 0.8764, 0.1304], ["Ge", 0.0043, 0.9951, 0.0852], ["Ge", 0.2545, 0.2481, 0.0861], ["Ge", 0.9969, 0.5048, 0.0878], ["Ge", 0.2467, 0.7498, 0.0861], ["Ge", 0.5041, 0.9957, 0.0857], ["Ge", 0.7474, 0.2557, 0.0862], ["Ge", 0.4995, 0.4987, 0.0836], ["Ge", 0.7434, 0.7542, 0.0851], ["Ge", 0.3811, 0.1235, 0.0423], ["Ge", 0.3578, 0.6154, 0.0418], ["Ge", 0.8699, 0.1197, 0.0457], ["Ge", 0.8624, 0.6186, 0.0441], ["Si", 0.1265, 0.3807, 0.0492], ["Si", 0.1246, 0.8687, 0.0407], ["Si", 0.6225, 0.3725, 0.0398], ["Si", 0.6253, 0.8782, 0.0388], ["Si", 0.2727, 0.9739, 0.0025], ["Si", 0.2335, 0.5637, 0.9815], ["Si", 0.7299, 0.0296, 0.9998], ["Si", 0.7725, 0.4729, 0.9993], ["Ge", 0.9919, 0.265, 0.0072], ["Ge", 0.0007, 0.7236, 0.0002], ["Ge", 0.5143, 0.2392, 0.9932], ["Ge", 0.4799, 0.7549, 0.0005], ["O", 0.625, 0.1216, 0.9866], ["Y", 0.0605, 0.5576, 0.6106], ["O", 0.9337, 0.9704, 0.871], ["O", 0.2081, 0.4208, 0.573], ["O", 0.5789, 0.4316, 0.7201], ["O", 0.492, 0.0546, 0.4853], ["Ta", 0.3682, 0.7406, 0.6771], ["Y", 0.7446, 0.5356, 0.6108], ["O", 0.3662, 0.212, 0.54], ["O", 0.7608, 0.5186, 0.9522], ["O", 0.7339, 0.893, 0.6453], ["O", 0.0822, 0.1842, 0.8326], ["O", 0.902, 0.4509, 0.589], ["O", 0.1255, 0.1183, 0.4544], ["Y", 0.159, 0.6161, 0.7184], ["O", 0.9095, 0.87, 0.7926], ["Y", 0.2629, 0.0504, 0.6498], ["Y", 0.8018, 0.6862, 0.9095], ["O", 0.5256, 0.6747, 0.9578], ["O", 0.7052, 0.8436, 0.8914], ["O", 0.0527, 0.2468, 0.9557], ["Ta", 0.3559, 0.1834, 0.7415], ["Y", 0.541, 0.2433, 0.5082], ["O", 0.8574, 0.2814, 0.6971], ["O", 0.399, 0.7779, 0.8851], ["O", 0.2629, 0.4284, 0.9686], ["O", 0.1584, 0.9635, 0.8755], ["O", 0.0332, 0.4101, 0.8499], ["O", 0.5982, 0.3908, 0.6279], ["O", 0.7419, 0.7416, 0.741], ["O", 0.4957, 0.4024, 0.4742], ["O", 0.242, 0.2195, 0.8948], ["O", 0.1308, 0.8956, 0.7997], ["O", 0.9825, 0.5603, 0.9078], ["Y", 0.8779, 0.6602, 0.7828], ["O", 0.9973, 0.7176, 0.7247], ["Ta", 0.0233, 0.8557, 0.8434], ["O", 0.2076, 0.6517, 0.6497], ["O", 0.0936, 0.0443, 0.6778], ["O", 0.2315, 0.062, 0.5827], ["Y", 0.8836, 0.2853, 0.5516], ["O", 0.9504, 0.9622, 0.6104], ["Y", 0.0427, 0.0214, 0.5567], ["O", 0.8744, 0.3606, 0.4618], ["Y", 0.8165, 0.8247, 0.5886], ["O", 0.6453, 0.1781, 0.6709], ["O", 0.3928, 0.6001, 0.5362], ["O", 0.7939, 0.5446, 0.6802], ["Y", 0.5747, 0.9889, 0.6613], ["O", 0.5112, 0.7671, 0.7916], ["O", 0.2297, 0.3406, 0.4783], ["O", 0.3732, 0.596, 0.7156], ["O", 0.5063, 0.8088, 0.7026], ["O", 0.5889, 0.0859, 0.8781], ["Y", 0.551, 0.7055, 0.5234], ["O", 0.4979, 0.3923, 0.8544], ["O", 0.9649, 0.9083, 0.4565], ["Y", 0.895, 0.2801, 0.8225], ["Y", 0.3178, 0.7113, 0.5849], ["Ta", 0.9031, 0.438, 0.7035], ["O", 0.1395, 0.6556, 0.5574], ["O", 0.896, 0.1114, 0.5235], ["Ta", 0.6523, 0.2315, 0.6134], ["O", 0.2406, 0.5242, 0.8675], ["O", 0.2396, 0.7992, 0.7142], ["Y", 0.2616, 0.24, 0.9575], ["Y", 0.5477, 0.8586, 0.8515], ["O", 0.4242, 0.003, 0.8182], ["Y", 0.0904, 0.9181, 0.7325], ["Y", 0.8424, 0.7656, 0.6858], ["Y", 0.0568, 0.7596, 0.5052], ["O", 0.3523, 0.8693, 0.6372], ["O", 0.6957, 0.8179, 0.4834], ["Ta", 0.2384, 0.2525, 0.5768], ["O", 0.3819, 0.8674, 0.4554], ["Y", 0.237, 0.0497, 0.8196], ["O", 0.7935, 0.4313, 0.866], ["Y", 0.3446, 0.9892, 0.5308], ["Y", 0.4446, 0.4437, 0.6739], ["Y", 0.0537, 0.1177, 0.8965], ["Y", 0.6724, 0.265, 0.7345], ["Y", 0.431, 0.5975, 0.9026], ["O", 0.2934, 0.2452, 0.6304], ["O", 0.4391, 0.8378, 0.5519], ["O", 0.3654, 0.8719, 0.9833], ["O", 0.2737, 0.6559, 0.9463], ["Y", 0.2317, 0.5132, 0.5118], ["O", 0.9314, 0.7643, 0.9548], ["O", 0.5592, 0.0984, 0.6005], ["O", 0.0282, 0.543, 0.4871], ["O", 0.6757, 0.2921, 0.5544], ["Y", 0.811, 0.9855, 0.4876], ["O", 0.6846, 0.6769, 0.5701], ["Ta", 0.6485, 0.4646, 0.8404], ["O", 0.9101, 0.866, 0.5324], ["O", 0.5185, 0.168, 0.7606], ["O", 0.2278, 0.0733, 0.751], ["O", 0.6887, 0.5605, 0.7951], ["O", 0.9162, 0.7101, 0.85], ["O", 0.2121, 0.685, 0.4694], ["O", 0.0703, 0.2221, 0.5684], ["O", 0.8745, 0.3664, 0.9905], ["O", 0.8369, 0.1324, 0.7754], ["O", 0.6691, 0.9552, 0.8038], ["O", 0.1246, 0.7454, 0.8765], ["Y", 0.9069, 0.391, 0.9187], ["O", 0.0519, 0.4776, 0.681], ["O", 0.4096, 0.0649, 0.6991], ["Y", 0.5227, 0.1943, 0.8309], ["O", 0.3287, 0.233, 0.8011], ["Y", 0.5064, 0.9378, 0.7594], ["O", 0.9046, 0.4574, 0.7603], ["O", 0.6678, 0.9981, 0.7244], ["O", 0.0971, 0.5898, 0.9954], ["O", 0.8975, 0.6818, 0.6225], ["O", 0.6993, 0.173, 0.4687], ["Y", 0.2513, 0.8392, 0.9179], ["Ta", 0.7926, 0.9759, 0.7648], ["Ta", 0.0817, 0.5811, 0.8591], ["O", 0.897, 0.9468, 0.7135], ["O", 0.4387, 0.631, 0.6373], ["O", 0.2181, 0.0344, 0.9605], ["O", 0.8122, 0.0028, 0.961], ["O", 0.3281, 0.3193, 0.7124], ["O", 0.6836, 0.3071, 0.8072], ["O", 0.6004, 0.6238, 0.4555], ["Y", 0.2172, 0.3366, 0.8438], ["O", 0.1721, 0.9039, 0.5224], ["O", 0.8183, 0.1991, 0.6109], ["Y", 0.9069, 0.076, 0.6603], ["Y", 0.7572, 0.029, 0.8976], ["Y", 0.5723, 0.6402, 0.7471], ["O", 0.0759, 0.6157, 0.8013], ["O", 0.6133, 0.6003, 0.8754], ["O", 0.8792, 0.2094, 0.8865]]}, "definitions": "The barrier for holes is the channel's valence edge less the insulator's, and that for electrons is the insulator's conduction edge less the channel's. By our own rule, the glass's valence edge passes over one filled level for every 20 anions, which in oxides usually puts it 0.2 to 0.7 eV under the highest, and with nitrogen can put it further. Its conduction edge passes over up to as many empty levels that are spread over fewer than ten atoms.", "run_times": ["r²SCAN and HSE06 on the channel's crystal in our DFT code (8 atoms): 227 s on 16 vCPUs (AMD EPYC).", "melt, quench and vibrations of the glass with PET-MAD, 6 runs (97 atoms): 1,615 to 3,636 s each on 4 vCPUs (AMD EPYC).", "r²SCAN relaxation of the glass in our DFT code, 6 runs (97 atoms): 122 to 611 s each on 16 vCPUs (AMD EPYC, Intel Xeon).", "levels of the glass in our DFT code, once with HSE06 and twice with dielectric-dependent PBE0, 6 runs (97 atoms): 213 to 469 s each on 16 vCPUs (AMD EPYC, Intel Xeon).", "melt and quench of the insulator on the channel with PET-MAD, 10 runs (223 atoms): 535 to 1,712 s each on 16 vCPUs (AMD EPYC, Intel Xeon).", "r²SCAN relaxation of the stack in our DFT code, 10 runs (223 atoms): 202 to 506 s each on 16 vCPUs (AMD EPYC, Intel Xeon)."]}